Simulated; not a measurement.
{"formula": "Cs2CuNbSe4", "space_group": "Fddd", "property": "relaxed structure and ground state", "method": {"name": "BLYP", "program": "dft", "in_general": "The crystal is relaxed with density functional theory in a plane-wave PAW code, using BLYP, a GGA functional, with spin. DFT starts from a learned potential's guess (PET-MAD or PET-OMat) where that lies near the starting structure, and from the starting structure too where the guess goes far. A few collinear magnetic orders are tried wherever a moment survives, and the relaxation keeps the starting symmetry unless such an order lowers it. All this is at 0 K, for perfectly ordered crystals, without zero-point energy, spin–orbit coupling, a Hubbard U or long-range dispersion forces."}, "structure": {"origin_choice": 2, "cell": {"a": 5.944, "b": 15.505, "c": 27.151}, "sites": [["Cs", "16g", 0.125, 0.125, 0.449], ["Cu", "8a", 0.125, 0.125, 0.125], ["Nb", "8b", 0.125, 0.125, 0.625], ["Se", "32h", 0.1159, 0.2837, 0.9267]], "relaxed_in": "BLYP", "starting_structure": "a measured one from the Crystallography Open Database", "before_relaxation": {"space_group": "Fddd", "origin_choice": 2, "cell": {"a": 5.804, "b": 14.486, "c": 25.418}, "sites": [["Cs", "16g", 0.125, 0.125, 0.4469], ["Cu", "8a", 0.125, 0.125, 0.125], ["Nb", "8b", 0.125, 0.125, 0.625], ["Se", "32h", 0.1181, 0.2796, 0.9292]]}}, "values": {"volume_Å3_per_atom": 39.1, "density_g_per_cm3": 3.92, "formation_energy_eV_per_atom": -1.1, "band_gap_eV": 1.63, "least_direct_gap_eV": 1.89, "magnetic_order": "none"}, "measured": ["Measured at 293 K: a = 5.804 Å, b = 14.486 Å and c = 25.418 Å (Rumpf et al., European Journal of Solid State and Inorganic Chemistry 34, 1187, 1997; COD 4030903). The relaxed volume is 17.1% larger. In the measured cell, the relaxed fractional coordinates put every atom within 0.09 Å of its measured place."], "notes_on_the_results": {"notes": ["Relaxed Cs₂CuNbSe₄: space group Fddd, 16 atoms in the primitive cell, 39.10 Å³ per atom, 3.92 g/cm³", "Neighbours: Cs has 8 Se at 3.87 to 4.21 Å. Cu has 4 Se at 2.52 Å and 2 Nb at 2.97 Å [CuSe₄ tetrahedron, angles 105 to 112°]. Nb has 4 Se at 2.45 Å and 2 Cu at 2.97 Å [NbSe₄ tetrahedron]. Se has 1 Nb at 2.45 Å, 1 Cu at 2.52 Å (Nb–Se–Cu 73°) and 4 Cs at 3.87 to 4.21 Å.", "Formation energy: −1.100 eV per atom, from bcc Cs (space group Im-3m), fcc Cu (space group Fm-3m), bcc Nb (space group Im-3m) and trigonal Se (space group P3_121).", "Magnetism: no moments survive from a start with parallel spins.", "Band gap (BLYP): 1.63 eV, indirect, from a point near k = (0.53, 0.07, 0.86) to Γ. The least direct gap is 1.89 eV, at a point near k = (0.47, 0, 0). Here k is in the reciprocal axes of the conventional cell."]}, "run_times": {"this_calculation": ["BLYP single point (16 atoms, 20 k-points, spin-polarised): 19 s on 4 vCPUs (AMD EPYC).", "BLYP relaxation, 2 runs (16 atoms, 20 k-points): 27 s (5 steps) and 29 s (6 steps) on 4 vCPUs (AMD EPYC).", "BLYP relaxation (16 atoms, 80 k-points, 2 steps): 9 s on 16 vCPUs (AMD EPYC).", "BLYP single point with band energies, 3 runs (16 atoms, 20 k-points): from 20 s (bands at 15 k-points) to 26 s (bands at 30 k-points) on 4 vCPUs (AMD EPYC), summing to 69 s.", "Together these used 12 vCPU-minutes."]}}